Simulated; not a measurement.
{"formula": "Al3O3N", "space_group": "R-3m", "property": "point defect", "of": {"defect": "Al on N's site"}, "method": {"name": "DD-RSH-CAM supercell at one k-point, with the atoms held where r²SCAN left them after a search in PBEsol, and corrected for its size", "program": "VASP 6.6.1, with our DFT code for the band gap and the permittivities, and pydefect 0.10.1 for the correction"}, "notes": ["Charges from +4 to −2 were calculated, in a supercell of 84 atoms whose images lie 9.8 Å apart. There, at one mean-value k-point, away from Γ, VASP relaxed 23 defect structures with PBEsol, and then, with r²SCAN, the best at each charge that the defect held. A relaxation stops, often at its first step in the second functional, once it is predicted to gain under 4 meV more in the first or 8 meV in the second, and that gain is counted. One that runs out of steps may have up to 50 meV left. The size correction (after Kumagai and Oba) uses a static permittivity of 9.6 to 10.2 by axis.", "In our tests on nine oxides of Zn, Cd or main-group metals, DD-RSH-CAM's gap was always wider than the measured one, by 0.7 eV on average. So this gap may be too wide, and levels may lie nearer one edge or both than is given.", "The remaining notes are on the crystal's structure and ground state.", "The gap in r²SCAN is typically 20 to 30% too narrow, by our tests."], "caution": "Some of these results are doubtful; see the notes after them.", "structure": {"cell": {"a": 5.617, "c": 13.954}, "sites": [["Al", "3a", 0, 0, 0], ["Al", "6c", 0, 0, 0.3675], ["Al", "9d", 0.5, 0, 0.5], ["O", "18h", 0.1579, 0.8421, 0.0826], ["N", "6c", 0, 0, 0.2376]], "relaxed_in": "r²SCAN", "starting_structure": "a calculated one from the Materials Project"}, "values": {"host_band_gap_eV": 7.31, "stable_charges": null, "transition_levels": [{"charges": "+4/+2", "above_valence_band_eV": 4.23, "below_conduction_band_eV": 3.08}, {"charges": "+2/+1", "above_valence_band_eV": 5.04, "below_conduction_band_eV": 2.27}, {"charges": "+1/0", "above_valence_band_eV": 5.35, "below_conduction_band_eV": 1.96}, {"charges": "0/-1", "above_valence_band_eV": null, "below_conduction_band_eV": null}, {"charges": "-1/-2", "above_valence_band_eV": null, "below_conduction_band_eV": null}]}, "ground_state": {"method": "r²SCAN", "program": "our DFT code", "energy_above_hull_meV_per_atom": 57, "magnetic_order": "none"}, "notes_on_the_results": {"notes": ["VASP then ran DD-RSH-CAM on seven of the defect's structures and on the perfect cell, with the atoms held. Those are the states that were stable in r²SCAN or might become so, and the hybrid hasn't tested any other charge. The valence-band top is the perfect cell's highest level, moved by r²SCAN's step from its k-point to the true top, and the gap of 7.3 eV is DD-RSH-CAM's by our DFT code. DD-RSH-CAM's share of exact exchange falls from 100% at short range to 30% at long range, which is the inverse of the crystal's electronic permittivity, and is half way between at 0.3 Å.", "The study in r²SCAN has these doubts. A separate search, for the crystal's doping limits, found this defect lower, with a formation energy at the valence-band top of −5.82 eV at a charge of +6, −5.43 eV at +5, 25.84 eV at −3 and 31.80 eV at −4. So which charges are stable isn't settled, nor is any level or energy that this undercuts. The hybrid ran only on its structures, so a level beside a charge of +6, +5, −1, −2, −3 and −4 isn't settled here either.", "As the Fermi level rises through the gap, the defect's charge seems to go from +4 to +2, then +1, then 0, then −1, then −2. (+4/+2) lies 4.23 eV above the valence-band top and 3.08 eV below the conduction-band bottom. It takes more than one electron at once (negative U), and there the charge +3 lies 0.73 eV higher. (+2/+1) lies 5.04 eV above the valence-band top and 2.27 eV below the conduction-band bottom. (+1/0) lies 5.35 eV above the valence-band top and 1.96 eV below the conduction-band bottom. (0/−1) isn't settled, and came out 5.55 eV above the valence-band top and 1.76 eV below the conduction-band bottom. (−1/−2) isn't settled, and came out 6.13 eV above the valence-band top and 1.18 eV below the conduction-band bottom.", "Counting from the valence-band top, the study from r²SCAN's energies, in HSE06's gap of 5.9 eV, has (+4/+2) at 3.38 eV; (+2/+1) at 4.16 eV; (+1/0) at 4.59 eV; (0/−1) at 4.75 eV; (−1/−2) at 5.38 eV. That puts (+4/+2) 2.47 eV, (+2/+1) 1.69 eV, (+1/0) 1.26 eV, (0/−1) 1.10 eV and (−1/−2) 0.47 eV below HSE06's conduction-band bottom. Not all of that study's levels are settled.", "At a charge of −2, it has 4 Al at 2.13 to 2.32 Å, where N had 4 Al at 1.81 to 1.90 Å, and lies 0.4 Å off the site. At a charge of −1, with one unpaired electron and 66% of the atoms' spin on three Al and one O, it has 4 Al at 2.15 to 2.32 Å, where N had 4 Al at 1.81 to 1.90 Å, and lies 0.3 Å off the site. At a charge of 0, it has 4 Al at 2.17 to 2.37 Å and 1 O at 2.58 Å, where N had 4 Al at 1.81 to 1.90 Å, and lies 0.4 Å off the site, and one Al atom has moved 0.7 Å away from the defect's site. At a charge of +1, with one unpaired electron and 60% of the atoms' spin on two Al and one O, it has 2 O at 2.03 to 2.41 Å and 3 Al at 2.20 to 2.32 Å, where N had 4 Al at 1.81 to 1.90 Å (of which 1 Al is now 2.62 Å away), and lies 0.7 Å off the site. At a charge of +2, it has 2 O at 1.97 Å and 3 Al at 2.19 to 2.34 Å, where N had 4 Al at 1.81 to 1.90 Å (of which 1 Al is now 2.82 Å away), and lies 0.9 Å off the site.", "No charge more positive than +4 was calculated, though it may reach one, so a level may be missing. Only the nearest neighbours are listed, so longer bonds may be left out.", "Another form of this crystal is 4 meV per atom lower, so this one may be unstable to a distortion that this supercell can't hold."], "on_the_method": {"known_error": "This sort of defect wasn't checked systematically, but donors' levels deeper than 0.1 eV were 0.4 eV from measured ones on average, and anion vacancies' 0.2 eV."}}, "run_times": {"this_property": ["Our DFT code, r²SCAN DFPT permittivity and Born charges with their ground state (14 atoms, 4×4×4 k-mesh, further k-points of its own for the field's response): 6 s on 16 vCPUs (AMD EPYC).", "Our DFT code, RPA@r²SCAN dielectric matrix at one q-point with its ground state (14 atoms, 4 k-points, 1,141 empty bands, 150 eV screening cutoff): 10 s on 16 vCPUs (AMD EPYC).", "Our DFT code, DD-RSH-CAM single point (14 atoms, 50 k-points): 15 s on 16 vCPUs (AMD EPYC).", "Our DFT code, r²SCAN single point (14 atoms, 4×4×4 k-mesh): 5 s on 4 vCPUs (AMD EPYC).", "Our DFT code, HSE06 single point (14 atoms, 50 k-points): 9 s on 16 vCPUs (AMD EPYC).", "Our DFT code, r²SCAN single point with band energies (14 atoms, 5×5×5 k-mesh, bands at 4 k-points): 9 s on 4 vCPUs (AMD EPYC).", "Our DFT code, r²SCAN DFPT Γ-point phonons, permittivity and Born charges with their ground state (14 atoms, 4×4×4 k-mesh, further k-points of its own for the field's response): 13 s on 16 vCPUs (AMD EPYC).", "pydefect, finite-size charge corrections, 32 runs: 2 to 8 s each on 4 vCPUs, summing to 2.2 min.", "Its runs, timed or not, include those on the perfect crystal, and the semilocal search for the defect's structures."]}}